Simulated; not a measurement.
{"formula": "Au5GaBi", "space_group": "P4/mmm", "property": "Bader charges", "method": {"name": "r²SCAN, with Bader's analysis of the density", "program": "our DFT code", "known_error": "In our tests on over 100 crystals, our DFT code's and VASP's mean charges of an element differed by 0.01 e in the median, and by about 0.3 e at most, in perchlorates, where our DFT code's match a calculation with all the electrons."}, "notes": ["A Bader charge is not an oxidation state: in a salt it's usually smaller, and in an alloy it also counts how the atoms share the space.", "Our own script averages the atoms' charges, and gives any maximum of the density on a bond between two like atoms of a non-metal or metalloid to those atoms.", "Electrons between the atoms, as in an electride, count as an atom's unless the density has a maximum there.", "The values leave out spin–orbit coupling."], "values": {"mean_charges_e": {"Au": -0.28, "Ga": 0.72, "Bi": 0.66}, "mean_basin_volumes_Å3": {"Au": 20.6, "Ga": 12.9, "Bi": 25.9}}, "structure": {"cell": {"a": 4.073, "c": 8.547}, "sites": [["Au", "1a", 0, 0, 0], ["Au", "4i", 0, 0.5, 0.2395], ["Ga", "1c", 0.5, 0.5, 0], ["Bi", "1b", 0, 0, 0.5]], "relaxed_in": "r²SCAN", "starting_structure": "a calculated one from the Alexandria database"}, "ground_state": {"method": "r²SCAN", "program": "our DFT code", "energy_above_hull_meV_per_atom": 100, "magnetic_order": "none"}, "run_times": {"this_property": ["Our DFT code, r²SCAN single point with Bader charges (7 atoms, 576 k-points): 17 s on 4 vCPUs (AMD EPYC)."]}}